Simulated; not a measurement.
{"formula": "Nb3TeI7", "space_group": "P3m1", "property": "band gap under pressure", "method": {"name": "r²SCAN+rVV10, from cells of slightly less and more volume with the shape and atoms relaxed, at 0 K", "program": "dft", "known_error": "In our tests of r²SCAN on nine mostly stiff crystals without moments, the gap's dE/d ln V was on average 1.0 eV from the measured one and its dE/dP 7 meV per GPa, though a soft crystal's error per GPa can be many times that."}, "notes": ["Its molecules, chains or layers are only weakly bound to one another, so the modulus, and any slope per GPa, is rough.", "The slopes leave out spin–orbit coupling, which can change them."], "caution": "Some of these results are doubtful; see the notes after them.", "values": {"gap_slope_with_pressure_meV_per_GPa": -11.4, "gap_slope_with_log_volume_eV": 0.28, "least_direct_gap_slope_with_log_volume_eV": 0.28, "hydrostatic_bulk_modulus_GPa": 24.3}, "structure": {"cell": {"a": 7.67, "c": 6.949}, "sites": [["Nb", "3d", 0.132, 0.868, 0], ["Te", "1a", 0, 0, 0.2971], ["I", "1b", "1/3", "2/3", 0.7865], ["I", "3d", 0.5012, 0.4988, 0.2229], ["I", "3d", 0.8309, 0.1691, 0.7363]], "relaxed_in": "r²SCAN+rVV10", "starting_structure": "a calculated one from the Materials Project"}, "ground_state": {"method": "r²SCAN+rVV10", "program": "dft", "energy_above_hull_meV_per_atom": 0, "band_gap_eV": 0.62, "band_gap_with_spin_orbit_eV": 0.55, "magnetic_order": "none"}, "notes_on_the_results": {"notes": ["With 2% less and more volume (steps of 0.02 in ln V), and the shape and atoms relaxed, the pressure changes by +0.53 and −0.44 GPa, which is a bulk modulus of 24.3 GPa. Each 1% of volume changes a by 0.16% and c by 0.67%.", "The r²SCAN+rVV10 gap changes by −5 meV when squeezed and by +6 meV when stretched, so dE/d ln V is 0.28 eV and dE/dP is −11.4 meV per GPa.", "The gap stays direct, so the least direct gap has nearly the same slope.", "A slope of under 1 eV in the volume is within the method's error, so even its sign is unsure.", "The remaining notes are on the crystal's structure and ground state.", "At its size, the gap in r²SCAN+rVV10 is typically 20 to 40% too narrow, by our tests, and can be under half the real one."]}, "run_times": {"this_property": ["r²SCAN+rVV10 relaxation in a fixed cell, 5 runs (11 atoms, 150 k-points): from 17 s (1 step) to 35 s (5 steps) on 16 vCPUs (AMD EPYC), summing to 2.1 min.", "r²SCAN+rVV10 single point with band energies, 2 runs (11 atoms, 80 k-points, bands at 33 k-points): 11 to 13 s each on 16 vCPUs (AMD EPYC).", "r²SCAN+rVV10 single point with band energies (11 atoms, 80 k-points, bands at 20 k-points): 29 s on 4 vCPUs (AMD EPYC).", "Together these used 42 vCPU-minutes."]}}